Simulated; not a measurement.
{"material": "Ag(111) on HfC(110) (rock salt structure)", "family": "metal films on conducting carbides and nitrides", "design": {"metal": "Ag(111)", "substrate": "HfC(110)"}, "interface": "Ag(111) on HfC(110) (rock salt structure)", "metal_structure": "fcc", "model": "A clean film on a clean face, at 0 K. It is strained to a common cell with at least six of its atoms to a layer, and never to a smaller one or a multiple of that, even where the two lattices match, so it usually meets the face at many different sites. The work of adhesion is the work to part them, or twice the metal's surface energy if that is less. The contact angle follows from it by the Young–Dupré equation.", "method": "r²SCAN+rVV10 with PAW at 450 eV, in the DFT code. The learned potential PET-MAD searched for the face's reconstruction and the film's placing, and DFT relaxed the lowest that it found, with the ceramic's lower half held and the film's outer layers rigid. There is no dipole correction. The ceramic's surface energy is that of the lowest reconstruction that PET-MAD found in short searches of the face's smallest cell and of larger ones, by r²SCAN+rVV10, with its own PAW datasets and a smooth cutoff centred on 390 eV. It was relaxed on the slab's top, and the underside's share was taken off, so that the value is for a slab with it on both faces. A longer search might lower it. Each material's crystal, the ceramic's surface energy, the metal's and an insulator's band edges were calculated once beforehand, and aren't among this design's timed runs. The crystals and edges are from the DFT code, and a surface energy whose method isn't given above is from the DFT code.", "check_against_measurements": {"summary": "The work of adhesion was compared with published wetting, mostly read at second hand (Samsonov 1980, Xiao 1996, Nicholas 1998, Frage 2002, and others). Nearly all is of liquid drops, whose works were divided by 0.78, the median ratio of the liquids' measured tensions to the calculated surface energies. Only six pairs on these crystals were scored, too few for a verdict. Changes between Ag, Cu, Co and Ni on TiN were 0.89 J/m² off, against 1.68 for predicting none. The one change of substrate was 2.7 J/m² off, against a single doubtful angle for Co on ZrN, so the least change is supported only for a change of metal. On TiN and TiC, Ag, Cu, Co and Sn came out 0.5 to 1.2 J/m² too high. Pairs that reacted in the laboratory or were disputed were left out, though some are allowed here, such as Co on TiC. The angle was not scored, and the height is unchecked. Those six are all on the rock salt structure. Two that were found later, Cu on Mo₂C and Ag on Ti₂SnC, were missed by 0.1 and 0.2 J/m². The second was calculated to wet fully, so its value is just twice silver's surface energy. The other structures are unchecked, as are films of Sb, Bi and compounds.", "properties": {"work of adhesion": {"bar": "missed, with an error in a change of 1.30 J/m² where at most 0.45 was allowed, on 4 independent changes where 8 were needed", "least_change_taken_as_resolved": "1.5 J/m²"}}}, "caution": "Some of these results are doubtful; see the notes after them.", "work_of_adhesion_J_per_m2": null, "work_to_part_J_per_m2": null, "work_to_part_before_sides_relax_J_per_m2": null, "work_to_part_by_PET_MAD_J_per_m2": null, "given_back_as_sides_relax_J_per_m2": null, "contact_angle_degrees": null, "metal_surface_energy_J_per_m2": 1.24, "ceramic_surface_energy_mean_of_both_faces_J_per_m2": 3.9, "first_layer_above_highest_ceramic_atom_angstrom": 2.29, "first_layer_to_nearest_ceramic_atom": {"Ag–C": {"least_angstrom": 2.25, "mean_angstrom": 2.85, "film_atoms": 15, "film_atoms_near_the_least": 6, "near_means_within_angstrom": 0.35}, "Ag–Hf": {"least_angstrom": 2.76, "mean_angstrom": 2.93, "film_atoms": 15, "film_atoms_near_the_least": 15, "near_means_within_angstrom": 0.35}}, "in_the_top_angstrom_of_a_cell_of_the_bare_face": "1 C and 1 Hf, for the reconstruction under the film", "area_angstrom2": 106.1, "film_principal_strains": [0.0523, -0.0652], "angle_as_laid_between_film_shortest_in_plane_bond_and_face_shortest_repeat_degrees": 19.5, "k_mesh": [3, 3, 1], "structure_relaxed_by_PET_MAD": {"cell_angstrom": [[3.274, 9.26, 0.0], [-9.822, 4.63, 0.0], [0.0, 0.0, 27.003]], "elements": ["C", "C", "C", "C", "C", "C", "C", "Hf", "Hf", "Hf", "Hf", "Hf", "Hf", "Hf", "C", "C", "C", "C", "C", "C", "C", "Hf", "Hf", "Hf", "Hf", "Hf", "Hf", "Hf", "C", "C", "C", "C", "C", "C", "C", "Hf", "Hf", "Hf", "Hf", "Hf", "Hf", "Hf", "C", "C", "C", "C", "C", "C", "C", "Hf", "Hf", "Hf", "Hf", "Hf", "Hf", "Hf", "C", "C", "C", "C", "C", "C", "C", "Hf", "Hf", "Hf", "Hf", "Hf", "Hf", "Hf", "Ag", "Ag", "Ag", "Ag", "Ag", "Ag", "Ag", "Ag", "Ag", "Ag", "Ag", "Ag", "Ag", "Ag", "Ag", "Ag", "Ag", "Ag", "Ag", "Ag", "Ag", "Ag", "Ag", "Ag", "Ag", "Ag", "Ag", "Ag", "Ag", "Ag", "Ag", "Ag", "Ag", "Ag", "Ag", "Ag", "Ag", "Ag", "Ag", "Ag", "Ag", "Ag", "Ag", "Ag", "Ag", "Ag", "Ag", "Ag", "Ag", "Ag", "Ag", "Ag", "Ag", "Ag", "Ag", "Ag", "Ag", "Ag", "Ag", "Ag"], "positions_angstrom": [[-6.548, 6.945, 5.5], [-6.548, 11.575, 5.5], [-3.274, 6.945, 5.5], [-3.274, 11.575, 5.5], [0.0, 2.315, 5.5], [0.0, 6.945, 5.5], [-3.274, 2.315, 5.5], [-6.548, 4.631, 5.58], [-6.548, 9.261, 5.58], [-3.274, 4.631, 5.58], [-3.274, 9.261, 5.58], [-0.0, 0.001, 5.58], [-0.0, 4.631, 5.58], [-0.0, 9.261, 5.58], [-4.912, 4.631, 7.022], [-4.912, 9.261, 7.022], [-1.638, 4.631, 7.022], [-1.638, 9.261, 7.022], [-8.186, 4.631, 7.022], [1.637, 4.631, 7.022], [1.637, 9.261, 7.022], [-4.911, 6.946, 7.056], [-4.911, 11.576, 7.056], [-1.637, 6.946, 7.056], [-4.911, 2.316, 7.056], [-8.185, 6.946, 7.056], [1.637, 6.946, 7.056], [-1.637, 2.316, 7.056], [-6.548, 6.945, 8.716], [-6.548, 11.576, 8.716], [-3.274, 6.945, 8.716], [-3.274, 11.576, 8.716], [0.0, 2.315, 8.716], [-0.0, 6.945, 8.716], [-3.274, 2.315, 8.716], [-6.548, 4.63, 8.716], [-6.548, 9.26, 8.716], [-3.274, 4.63, 8.716], [-3.274, 9.26, 8.716], [0.0, 0.0, 8.716], [0.0, 4.63, 8.716], [0.0, 9.26, 8.716], [-4.9, 4.63, 10.385], [-4.912, 9.26, 10.392], [-1.638, 4.628, 10.39], [-1.65, 9.259, 10.385], [-8.19, 4.631, 10.406], [1.635, 4.629, 10.405], [1.639, 9.258, 10.405], [-4.903, 6.947, 10.38], [-4.922, 11.583, 10.389], [-1.644, 6.945, 10.381], [-4.91, 2.315, 10.39], [-8.176, 6.942, 10.413], [1.629, 6.947, 10.415], [-1.626, 2.308, 10.39], [-6.565, 6.939, 11.983], [-6.542, 11.563, 11.952], [-3.271, 6.944, 11.914], [-3.26, 11.586, 11.947], [-0.006, 2.326, 11.95], [0.023, 6.951, 11.988], [-3.291, 2.303, 11.949], [-6.523, 4.616, 11.864], [-6.537, 9.274, 11.878], [-3.265, 4.591, 11.88], [-3.281, 9.304, 11.88], [-0.002, 0.0, 11.899], [-0.016, 4.615, 11.878], [-0.024, 9.275, 11.864], [1.212, 13.906, 14.512], [0.801, 11.171, 14.014], [3.974, 17.593, 14.467], [3.852, 14.812, 14.474], [-1.545, 15.944, 13.505], [-1.469, 13.115, 14.362], [-1.739, 10.042, 14.376], [1.549, 16.487, 13.512], [-3.775, 17.583, 14.496], [-3.926, 14.799, 14.483], [-3.99, 11.976, 14.046], [-1.165, 18.525, 14.52], [3.492, 11.951, 14.151], [-6.525, 13.89, 14.674], [-3.409, 20.456, 14.162], [2.206, 15.287, 16.755], [1.985, 12.441, 16.729], [1.683, 9.731, 16.805], [4.884, 16.186, 16.78], [-0.146, 17.035, 16.622], [-0.428, 14.319, 16.766], [-0.638, 11.542, 16.668], [2.386, 18.026, 16.771], [-2.655, 18.938, 16.809], [-2.752, 16.143, 16.735], [-3.019, 13.356, 16.755], [0.004, 19.858, 16.748], [-5.271, 18.02, 16.803], [-5.439, 15.27, 16.828], [-5.569, 12.401, 16.748], [3.242, 16.606, 19.151], [3.024, 13.828, 19.151], [2.806, 11.05, 19.151], [2.587, 8.272, 19.151], [0.841, 18.458, 19.151], [0.623, 15.68, 19.151], [0.404, 12.902, 19.151], [0.186, 10.124, 19.151], [-1.56, 20.31, 19.151], [-1.778, 17.532, 19.151], [-1.996, 14.754, 19.151], [-2.215, 11.976, 19.151], [-4.179, 19.384, 19.151], [-4.397, 16.606, 19.151], [-4.616, 13.828, 19.151], [1.35, 14.136, 21.504], [1.132, 11.358, 21.504], [4.188, 17.841, 21.504], [3.97, 15.062, 21.504], [-1.051, 15.989, 21.504], [-1.269, 13.21, 21.504], [-1.487, 10.432, 21.504], [1.569, 16.915, 21.504], [-3.452, 17.841, 21.504], [-3.67, 15.062, 21.504], [-3.888, 12.284, 21.504], [-0.832, 18.767, 21.504], [3.751, 12.284, 21.504], [-6.289, 14.136, 21.504], [-3.233, 20.619, 21.504]]}, "structure_relaxed_by_DFT": {"cell_angstrom": [[3.274, 9.26, 0.0], [-9.822, 4.63, 0.0], [0.0, 0.0, 27.003]], "elements": ["C", "C", "C", "C", "C", "C", "C", "Hf", "Hf", "Hf", "Hf", "Hf", "Hf", "Hf", "C", "C", "C", "C", "C", "C", "C", "Hf", "Hf", "Hf", "Hf", "Hf", "Hf", "Hf", "C", "C", "C", "C", "C", "C", "C", "Hf", "Hf", "Hf", "Hf", "Hf", "Hf", "Hf", "C", "C", "C", "C", "C", "C", "C", "Hf", "Hf", "Hf", "Hf", "Hf", "Hf", "Hf", "C", "C", "C", "C", "C", "C", "C", "Hf", "Hf", "Hf", "Hf", "Hf", "Hf", "Hf", "Ag", "Ag", "Ag", "Ag", "Ag", "Ag", "Ag", "Ag", "Ag", "Ag", "Ag", "Ag", "Ag", "Ag", "Ag", "Ag", "Ag", "Ag", "Ag", "Ag", "Ag", "Ag", "Ag", "Ag", "Ag", "Ag", "Ag", "Ag", "Ag", "Ag", "Ag", "Ag", "Ag", "Ag", "Ag", "Ag", "Ag", "Ag", "Ag", "Ag", "Ag", "Ag", "Ag", "Ag", "Ag", "Ag", "Ag", "Ag", "Ag", "Ag", "Ag", "Ag", "Ag", "Ag", "Ag", "Ag", "Ag", "Ag", "Ag", "Ag"], "positions_angstrom": [[-6.548, 6.945, 5.5], [-6.548, 11.575, 5.5], [-3.274, 6.945, 5.5], [-3.274, 11.575, 5.5], [0.0, 2.315, 5.5], [0.0, 6.945, 5.5], [-3.274, 2.315, 5.5], [-6.548, 4.631, 5.58], [-6.548, 9.261, 5.58], [-3.274, 4.631, 5.58], [-3.274, 9.261, 5.58], [-0.0, 0.001, 5.58], [-0.0, 4.631, 5.58], [-0.0, 9.261, 5.58], [-4.912, 4.631, 7.022], [-4.912, 9.261, 7.022], [-1.638, 4.631, 7.022], [-1.638, 9.261, 7.022], [-8.186, 4.631, 7.022], [1.637, 4.631, 7.022], [1.637, 9.261, 7.022], [-4.911, 6.946, 7.056], [-4.911, 11.576, 7.056], [-1.637, 6.946, 7.056], [-4.911, 2.316, 7.056], [-8.185, 6.946, 7.056], [1.637, 6.946, 7.056], [-1.637, 2.316, 7.056], [-6.548, 6.945, 8.716], [-6.548, 11.576, 8.716], [-3.274, 6.945, 8.716], [-3.274, 11.576, 8.716], [0.0, 2.315, 8.716], [0.0, 6.945, 8.716], [-3.274, 2.315, 8.716], [-6.548, 4.63, 8.716], [-6.548, 9.26, 8.716], [-3.274, 4.63, 8.716], [-3.274, 9.26, 8.716], [0.0, 0.0, 8.716], [0.0, 4.63, 8.716], [0.0, 9.26, 8.716], [-4.9, 4.628, 10.379], [-4.907, 9.262, 10.392], [-1.64, 4.627, 10.389], [-1.647, 9.262, 10.379], [-8.186, 4.629, 10.402], [1.637, 4.629, 10.4], [1.639, 9.26, 10.401], [-4.898, 6.947, 10.349], [-4.916, 11.582, 10.35], [-1.651, 6.943, 10.344], [-4.911, 2.315, 10.354], [-8.179, 6.944, 10.366], [1.63, 6.944, 10.366], [-1.632, 2.307, 10.35], [-6.564, 6.941, 11.951], [-6.548, 11.563, 11.931], [-3.274, 6.944, 11.904], [-3.268, 11.586, 11.924], [-0.001, 2.323, 11.93], [0.019, 6.948, 11.949], [-3.281, 2.303, 11.925], [-6.523, 4.62, 11.866], [-6.534, 9.273, 11.878], [-3.271, 4.6, 11.884], [-3.274, 9.292, 11.888], [-0.002, -0.002, 11.894], [-0.016, 4.613, 11.879], [-0.024, 9.268, 11.865], [1.211, 13.913, 14.507], [0.779, 11.194, 14.005], [3.947, 17.604, 14.483], [3.838, 14.803, 14.486], [-1.566, 15.921, 13.504], [-1.479, 13.116, 14.36], [-1.743, 9.99, 14.38], [1.578, 16.457, 13.488], [-3.788, 17.555, 14.486], [-3.939, 14.745, 14.497], [-3.983, 11.917, 14.03], [-1.181, 18.475, 14.511], [3.485, 11.932, 14.139], [-6.559, 13.878, 14.655], [-3.428, 20.448, 14.143], [2.215, 15.287, 16.756], [1.98, 12.437, 16.702], [1.678, 9.733, 16.788], [4.896, 16.189, 16.741], [-0.158, 17.041, 16.655], [-0.418, 14.319, 16.747], [-0.64, 11.542, 16.644], [2.38, 18.019, 16.777], [-2.658, 18.941, 16.774], [-2.756, 16.142, 16.71], [-3.011, 13.35, 16.75], [0.004, 19.861, 16.714], [-5.271, 18.01, 16.78], [-5.449, 15.277, 16.79], [-5.562, 12.399, 16.707], [3.248, 16.618, 19.091], [3.03, 13.84, 19.091], [2.811, 11.062, 19.091], [2.593, 8.284, 19.091], [0.847, 18.47, 19.091], [0.629, 15.692, 19.091], [0.41, 12.914, 19.091], [0.192, 10.136, 19.091], [-1.554, 20.322, 19.091], [-1.772, 17.544, 19.091], [-1.991, 14.766, 19.091], [-2.209, 11.988, 19.091], [-4.173, 19.396, 19.091], [-4.392, 16.618, 19.091], [-4.61, 13.84, 19.091], [1.356, 14.148, 21.444], [1.138, 11.37, 21.444], [4.194, 17.853, 21.444], [3.976, 15.074, 21.444], [-1.045, 16.001, 21.444], [-1.263, 13.222, 21.444], [-1.481, 10.444, 21.444], [1.574, 16.927, 21.444], [-3.446, 17.853, 21.444], [-3.664, 15.074, 21.444], [-3.882, 12.296, 21.444], [-0.826, 18.779, 21.444], [3.757, 12.296, 21.444], [-6.283, 14.148, 21.444], [-3.228, 20.631, 21.444]]}, "notes_on_the_results": {"warnings": ["The film wasn't laid on the reconstruction whose surface energy is given, but on a costlier one. On the lower one its height, its structure and any barrier could differ a good deal."], "why_null": "Values of work_of_adhesion_J_per_m2, work_to_part_J_per_m2, work_to_part_before_sides_relax_J_per_m2, work_to_part_by_PET_MAD_J_per_m2, given_back_as_sides_relax_J_per_m2 and contact_angle_degrees that aren't known to be sound are left out."}, "run_times": ["search of a film's placings with PET-MAD (130 atoms): 55 s on 16 vCPUs (AMD EPYC).", "r²SCAN+rVV10 relaxation of a slab, 5 runs (60 to 130 atoms): 39 to 669 s each on 16 vCPUs (AMD EPYC, Intel Xeon)."]}